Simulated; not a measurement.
{"formula": "C3H3O2N4I", "space_group": "P-1", "property": "Bader charges", "method": {"name": "r²SCAN+rVV10, with Bader's analysis of the density", "program": "our DFT code", "known_error": "In our tests on over 100 crystals, our DFT code's and VASP's mean charges of an element differed by 0.01 e in the median, and by about 0.3 e at most, in perchlorates, where our DFT code's match a calculation with all the electrons."}, "notes": ["Sites are numbered by element in the order of the structure's list, and are given only where an element's atoms differ by 0.05 e or more.", "A Bader charge is not an oxidation state: in a salt it's usually smaller, and in an alloy it also counts how the atoms share the space.", "Our own script averages the atoms' charges, and gives any maximum of the density on a bond between two like atoms of a non-metal or metalloid to those atoms.", "The values leave out spin–orbit coupling.", "The remaining notes are on the crystal's structure and ground state.", "In a crystal of molecules, the gap in r²SCAN+rVV10 was typically 35 to 45% narrower than by G₀W₀ in our tests."], "structure": {"cell": {"a": 6.818, "b": 7.135, "c": 7.844, "alpha": 70.89, "beta": 64.19, "gamma": 84.54}, "sites": [["C", "2i", 0.1853, 0.2748, 0.4248], ["C", "2i", 0.2441, 0.1472, 0.7389], ["C", "2i", 0.2685, 0.9533, 0.8417], ["H", "2i", 0.0144, 0.3106, 0.4867], ["H", "2i", 0.2173, 0.2106, 0.3079], ["H", "2i", 0.2914, 0.407, 0.3666], ["O", "2i", 0.2609, 0.9959, 0.1186], ["O", "2i", 0.3163, 0.702, 0.0846], ["N", "2i", 0.2278, 0.126, 0.5808], ["N", "2i", 0.2409, 0.9343, 0.5856], ["N", "2i", 0.2663, 0.8303, 0.7439], ["N", "2i", 0.2846, 0.8785, 0.0265], ["I", "2i", 0.2411, 0.4184, 0.78]], "relaxed_in": "r²SCAN+rVV10", "starting_structure": "a measured one from the Crystallography Open Database"}, "values": {"mean_charges_e": {"C": 0.49, "H": 0.1, "O": -0.49, "N": -0.3, "I": 0.4}, "charges_of_unlike_sites_e": {"C1": 0.3, "C2": 0.3, "C3": 0.88, "N1": -0.85, "N2": -0.04, "N3": -0.63, "N4": 0.32}, "mean_basin_volumes_Å3": {"C": 8.9, "H": 6.2, "O": 16.6, "N": 10.7, "I": 40.0}}, "ground_state": {"method": "r²SCAN+rVV10", "program": "our DFT code", "energy_above_hull_meV_per_atom": 571, "magnetic_order": "none"}, "run_times": {"this_property": ["Our DFT code, r²SCAN+rVV10 single point with Bader charges (26 atoms, 144 k-points): 25 s on 16 vCPUs (AMD EPYC)."]}}